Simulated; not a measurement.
{"formula": "Ag6InGa8", "space_group": "R-3", "property": "relaxed structure and formation energy", "method": {"name": "r²SCAN", "program": "dft", "known_error": "On alloys and other crystals with few anions or none in our tests, it missed measured formation enthalpies by 0.05 eV per atom and volumes by 1.5% on average. Its competing phases and elements may have used any of our builds. Put on one zero, their energies agreed within 0.13 meV per atom in nine of ten, but about one magnetic run in fifty ended in another state."}, "notes": ["A learned potential took the relaxation's first steps, and DFT finished it. No distortion of lower symmetry was looked for, except any that an order of spins or orbitals brings, so the crystal may be unstable against one.", "The hull is built from a list of measured and predicted phases of these elements, in the same method. Most of those were relaxed by a learned potential and then loosely by DFT, which in a few left the potential's cell as it was.", "In our tests the cohesive energies of 22 transition metals missed by 0.4 eV per atom on average, and a compound carries its elements' errors in proportion.", "The states at the Fermi level are averaged over about 0.1 eV.", "A label such as Ga1 counts that element's sites, in the structure's order.", "The formation energy is relative to fcc Ag, tetragonal In and α-Ga.", "Our list of phases has no other structure of this formula, so none was compared."], "values": {"formation_energy_eV_per_atom": 0.048, "energy_above_hull_meV_per_atom": 66, "cohesive_energy_eV_per_atom": 2.77, "band_gap_eV": 0.0, "states_at_fermi_level_per_eV_per_atom": 0.28, "unenhanced_sommerfeld_coefficient_mJ_per_K2_per_mol_of_atoms": 0.65, "density_g_per_cm3": 7.97, "volume_Å3_per_atom": 18.32, "magnetic_order": "none", "dimensions_of_bonding": 3, "is_polar": false, "nearest_neighbours_Å": {"Ga–Ga": 2.65, "Ag–Ga": 2.69, "Ag–In": 2.93}, "neighbours": {"Ag": "5 Ga at 2.69 to 3.14 Å, 1 In at 2.93 Å and 5 Ag (2 at 2.94, 1 at 2.95 and 2 at 3.01 Å)", "In": "6 Ag at 2.93 Å and 6 Ga at 3.43 Å", "Ga1": "6 Ga (3 at 2.65 and 3 at 2.89 Å) and 3 Ag at 2.74 Å", "Ga2": "5 Ga (3 at 2.65, 1 at 2.76 and 1 at 2.89 Å), 4 Ag at 2.69 to 3.14 Å and 1 In at 3.43 Å"}, "lowest_mixture_of_other_formulas": [{"formula": "Ga", "share_of_atoms": 0.467}, {"formula": "Ag3Ga", "space_group": "R3", "share_of_atoms": 0.267, "formation_energy_eV_per_atom": -0.014, "structure_is_by_analogy": true}, {"formula": "Ag3In", "space_group": "Pmmn", "share_of_atoms": 0.267, "formation_energy_eV_per_atom": -0.054, "structure_is_by_analogy": true}], "energy_above_that_mixture_meV_per_atom": 66}, "structure": {"cell": {"a": 7.687, "c": 16.113}, "sites": [["Ag", "18f", 0.0431, 0.2392, 0.6418], ["In", "3a", 0, 0, 0], ["Ga", "6c", 0, 0, 0.2243], ["Ga", "18f", 0.0032, 0.6632, 0.1918]], "relaxed_in": "r²SCAN", "before_relaxation": {"source": "a calculated one from the Alexandria database", "space_group": "R-3", "cell": {"a": 7.835, "c": 16.057}, "sites": [["Ag", "18f", 0.0381, 0.2379, 0.642], ["In", "3a", 0, 0, 0], ["Ga", "6c", 0, 0, 0.2213], ["Ga", "18f", 0.0013, 0.6579, 0.1924]]}}, "notes_on_the_results": {"notes": ["No lower state came from starting with parallel spins."]}, "run_times": {"relaxation_and_ground_state": ["The learned potential PET-MAD, first guess at the structure, which DFT may not use (15 atoms): 12 s on 4 vCPUs (AMD EPYC).", "r²SCAN single point, 2 runs (15 atoms): 16 s (5×5×5 k-mesh, light settings) and 19 s (50 k-points, spin-polarised) on 4 vCPUs.", "r²SCAN single point, 3 runs (15 atoms): from 7 s (5×5×5 k-mesh, spin-polarised, light settings) to 11 s (324 k-points) on 16 vCPUs, summing to 27 s.", "r²SCAN relaxation, 2 runs (15 atoms, 5 steps): 14 s (162 k-points) and 20 s (324 k-points) on 16 vCPUs (AMD EPYC).", "r²SCAN single point with band energies (15 atoms, 162 k-points, bands at 134 k-points): 18 s on 16 vCPUs (AMD EPYC).", "Together these used 24 vCPU-minutes."]}}